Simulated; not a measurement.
{"formula": "La2MgTiO6", "space_group": "C2/m", "property": "relaxed structure and formation energy", "method": {"name": "r²SCAN", "program": "dft", "known_error": "On oxides and halides in our tests, it missed measured formation enthalpies by 0.07 eV per atom and volumes by 1% on average. Its competing phases and elements may have used any of our builds. Put on one zero, their energies agreed within 0.13 meV per atom in nine of ten, but about one magnetic run in fifty ended in another state."}, "notes": ["A learned potential took the relaxation's first steps, and DFT finished it. No distortion of lower symmetry was looked for, except any that an order of spins or orbitals brings, so the crystal may be unstable against one.", "The hull is built from a list of measured and predicted phases of these elements, in the same method. Most of those were relaxed by a learned potential and then loosely by DFT, which in a few left the potential's cell as it was.", "In our tests the cohesive energies of 22 transition metals missed by 0.4 eV per atom on average, and a compound carries its elements' errors in proportion.", "A label such as O1 counts that element's sites, in the structure's order.", "In a wide-gap oxide of Ti, V, Nb, Ta, Mo or W, the gap in r²SCAN is typically 0 to 15% below the measured edge of absorption, by our tests."], "caution": "Some of these results are doubtful; see the notes after them.", "structure": {"cell": {"a": 9.626, "b": 5.537, "c": 5.593, "beta": 125.38}, "sites": [["La", "4i", 0.2505, 0, 0.7419], ["Mg", "2a", 0, 0, 0], ["Ti", "2d", 0, 0.5, 0.5], ["O", "4i", 0.2575, 0, 0.1733], ["O", "8j", 0.0459, 0.2548, 0.303]], "relaxed_in": "r²SCAN", "before_relaxation": {"source": "a calculated one from the Alexandria database", "space_group": "C2/m", "cell": {"a": 9.704, "b": 5.576, "c": 5.632, "beta": 125.24}, "sites": [["La", "4i", 0.2506, 0, 0.7394], ["Mg", "2a", 0, 0, 0], ["Ti", "2d", 0, 0.5, 0.5], ["O", "4i", 0.2585, 0, 0.1676], ["O", "8j", 0.0502, 0.2547, 0.3075]]}}, "values": {"formation_energy_eV_per_atom": -3.562, "energy_above_hull_meV_per_atom": 5, "cohesive_energy_eV_per_atom": 6.69, "band_gap_eV": 3.7, "gap_is_direct": false, "least_direct_gap_eV": 3.81, "density_g_per_cm3": 6.09, "volume_Å3_per_atom": 12.15, "magnetic_order": "none", "dimensions_of_bonding": 3, "is_polar": false, "nearest_neighbours_Å": {"Ti–O": 1.95, "Mg–O": 2.05, "La–O": 2.37}, "neighbours": {"La": "11 O (5 at 2.37 to 2.51 and 6 at 2.82 to 3.07 Å) [1 more O at 3.22 Å]", "Mg": "6 O (4 at 2.05 and 2 at 2.07 Å) [MgO₆ octahedron]", "Ti": "6 O (4 at 1.95 and 2 at 1.96 Å) [TiO₆ octahedron]", "O1": "1 Ti at 1.96 Å, 1 Mg at 2.07 Å and 3 La (1 at 2.37 and 2 at 2.82 Å)", "O2": "1 Ti at 1.95 Å, 1 Mg at 2.05 Å and 4 La (2 at 2.51, 1 at 3.06 and 1 at 3.07 Å)"}, "shortest_distances_of_other_pairs_Å": {"La–Ti": 3.37, "La–Mg": 3.38, "La–La": 3.87, "Mg–Ti": 3.92}, "lowest_mixture_of_other_formulas": [{"formula": "La2TiO5", "space_group": "Pnma", "share_of_atoms": 0.8, "formation_energy_eV_per_atom": -3.678, "structure_is_from": "the Materials Project"}, {"formula": "MgO", "space_group": "Fm-3m", "share_of_atoms": 0.2, "formation_energy_eV_per_atom": -2.973, "structure_is_from": "the Materials Project"}], "energy_above_that_mixture_meV_per_atom": -24}, "measured": ["Measured on La2MgTiO6 (P21/c): volume 12.10 Å³/atom (diffraction)."], "notes_on_the_results": {"notes": ["Through its 11 O, La shares faces with 4 La, 3 Mg and 3 Ti, edges with 2 La, 1 Mg and 1 Ti, and corners with 10 La. Through its 6 O, Mg shares faces with 6 La, edges with 2 La, and corners with 6 Ti. Through its 6 O, Ti shares faces with 6 La, edges with 2 La, and corners with 6 Mg.", "The formation energy is relative to double hcp La, hcp Mg, ω-Ti (lower in r²SCAN than its usual form) and O₂ molecules.", "The crystal lies 5 meV per atom above another structure of this formula, a measured one (COD 1521493) in space group P2_1/c. That structure has a formation energy of −3.567 eV per atom and 12.2 Å³ per atom, and is listed with 20 atoms in its primitive cell. On its own mesh of k-points, that structure's gap is 3.7 eV in r²SCAN.", "No moments survive from a start with parallel spins.", "The band gap is indirect, from Γ to the zone-boundary point k = (1, 0, 0). The least direct gap lies at Γ. Here k is in the reciprocal axes of the conventional cell."]}, "run_times": {"relaxation_and_ground_state": ["The learned potential PET-MAD, first guess at the structure, which DFT may not use (10 atoms): 13 s on 4 vCPUs (AMD EPYC).", "r²SCAN single point, 2 runs (10 atoms): 9 s (4×4×4 k-mesh, spin-polarised) and 13 s (300 k-points) on 4 vCPUs (AMD EPYC).", "r²SCAN relaxation (10 atoms, 4×4×4 k-mesh, 6 steps): 17 s on 4 vCPUs (AMD EPYC).", "r²SCAN single point with band energies, 2 runs (10 atoms, 4×4×4 k-mesh): 7 s (bands at 32 k-points) and 20 s (bands at 142 k-points) on 4 vCPUs (AMD EPYC).", "Together these used 5.3 vCPU-minutes."]}}